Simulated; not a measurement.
{"formula": "BaCuCo2F8", "space_group": "P-1", "property": "refractive index and optical absorption", "method": {"name": "r²SCAN+U by independent particles, moved to HSE06's gap, without excitons, local fields, phonons or spin–orbit coupling", "program": "dft", "known_error": "We have no test on magnets, and in our tests on 54 other crystals with direct gaps over 1.2 eV, it missed the refractive index measured below the gap by 3% on average."}, "notes": ["The onsets share the error of HSE06's gap. In our tests on 44 magnetic insulators of 3d metals, HSE06 missed the measured gap, mostly an edge of absorption, by 0.7 eV on average, and was usually too wide.", "The remaining notes are on the crystal's structure and ground state.", "r²SCAN+U can choose the wrong magnetic order, or give one to a crystal that really has none."], "caution": "Some of these results are doubtful; see the notes after them.", "values": {"refractive_index_at_long_wavelengths": 1.52, "electronic_permittivity": 2.3, "refractive_index_at_589_nm": 1.53, "refractive_index_at_589_nm_by_polarisation": {"at 32° from a": 1.48, "at 43° from b": 1.55, "at 27° from c": 1.56}, "birefringence_at_long_wavelengths": 0.064, "birefringence_at_589_nm": 0.072, "abbe_number": 45, "onset_of_direct_absorption_at_1_per_μm_eV": 3.78, "onset_above_band_gap_eV": 0.32, "onset_of_direct_absorption_at_10_per_μm_eV": 4.7, "direct_absorption_at_589_nm_per_μm": 0, "efficiency_of_an_ideal_solar_cell_0.5_μm_thick_by_direct_absorption_percent": 0.3}, "structure": {"cell": {"a": 4.56, "b": 5.133, "c": 7.534, "alpha": 94.64, "beta": 91.17, "gamma": 96.55}, "sites": [["Ba", "1a", 0, 0, 0], ["Cu", "1b", 0, 0, 0.5], ["Co", "2i", 0.4742, 0.5317, 0.6934], ["F", "2i", 0.1356, 0.2273, 0.3235], ["F", "2i", 0.1517, 0.2426, 0.7102], ["F", "2i", 0.3568, 0.717, 0.4836], ["F", "2i", 0.4392, 0.7282, 0.9227]], "relaxed_in": "r²SCAN+U (U = 2.3 eV on Co)", "starting_structure": "a calculated one from the Alexandria database"}, "ground_state": {"method": "r²SCAN+U", "program": "dft", "energy_above_hull_meV_per_atom": 109, "magnetic_order": "antiferromagnetic"}, "notes_on_the_results": {"notes": ["Every transition is moved up by 1.97 eV, which makes the least direct gap 3.47 eV, as in HSE06. That is also its band gap.", "The transition across r²SCAN+U's least direct gap is forbidden or nearly so: its Kane energy 2|p|²/m is under 0.01 eV. No transition at that point up to 3.0 eV higher has a mean Kane energy of 1 eV.", "Direct absorption that is under 1 per μm, but can still matter in a thick piece, begins at the least direct gap of 3.47 eV.", "Some polarisation reaches 1 per μm at 3.76 eV, and each has done so by 5.76 eV. But they don't all reach it at once until 6.05 eV.", "Up to 10 eV, the mean ε₂, smoothed by 0.1 eV, has peaks of 0.52 at 4.6 eV, 0.24 at 5.4 eV and 0.56 at 6.8 eV.", "The shift exceeds the gap that it corrects, so the strength of the absorption near the edge is uncertain. Where that absorption is strong, the index is uncertain too, even at long wavelengths. In a magnet one shift for all transitions is crude, and those within an ion's own shell, which colour many such crystals, are missing.", "The remaining notes are on the crystal's structure and ground state.", "The crystal has moments on Cu, which has no U, and in our tests on such compounds the gap in r²SCAN+U was typically a third of HSE06's."]}, "run_times": {"this_property": ["HSE06 single point with band energies (24 atoms, 36 k-points, bands at 7 k-points, spin-polarised): 2.0 min on 16 vCPUs (AMD EPYC).", "r²SCAN+U single point with independent-particle optics (24 atoms, 128 k-points, 223 bands, k·p interpolation between the k-points, spin-polarised): 1.9 min on 16 vCPUs (AMD EPYC).", "r²SCAN+U single point with independent-particle optics (24 atoms, 128 k-points, 1 k-point for the optics, 62 empty bands, spin-polarised): 1.8 min on 16 vCPUs (AMD EPYC).", "Together these used 93 vCPU-minutes."]}}